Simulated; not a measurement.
{"formula": "K2MnCl4F2", "space_group": "C2/m", "property": "electric field gradients and quadrupole couplings", "method": {"name": "r²SCAN+U (U = 1.7 eV on Mn)", "program": "dft", "known_error": "In our tests on 74 crystals, none a known magnet or with a U, 83 quadrupole couplings lay typically 10% from the measured ones, but small ones can be far off, and in four salts with nearly degenerate d orbitals Fe's Mössbauer splittings were mostly 1.6 to 3 times too large."}, "notes": ["The gradients are for atoms at rest. Vzz is the tensor's principal value of largest size. A coupling is the size of eQVzz/h, for the isotope's tabulated quadrupole moment Q (Stone, IAEA, INDC(NDS)-0833, 2021).", "The gradients are those of the magnetic state, whose order, uneven filling of the orbitals or slight distortion can give a site a gradient or an asymmetry that the structure's symmetry forbids. Where it makes a site's atoms differ, the largest is given. An NQR line leaves out the hyperfine field of that order, which would split it.", "The remaining notes are on the crystal's structure and ground state.", "In our tests on five chlorides and bromides, the gap in r²SCAN with a U was up to 1.5 eV too narrow. We have tested no fluoride, whose gap may be several eV too narrow.", "r²SCAN+U can choose the wrong magnetic order, or give one to a crystal that really has none."], "structure": {"cell": {"a": 11.303, "b": 6.782, "c": 6.779, "beta": 127.73}, "sites": [["K", "4i", 0.2497, 0, 0.7048], ["Mn", "2a", 0, 0, 0], ["Cl", "8j", 0.0306, 0.2389, 0.7947], ["F", "4i", 0.1982, 0, 0.2543]], "relaxed_in": "r²SCAN+U (U = 1.7 eV on Mn)", "starting_structure": "a calculated one from the Alexandria database"}, "values": {"sites": {"K": {"Vzz_1e21_V_per_m2": -0.95, "asymmetry": 0.74, "isotope": "39K", "quadrupole_coupling_size_MHz": 1.38, "highest_NQR_line_MHz": 0.749}, "Mn": {"Vzz_1e21_V_per_m2": -4.79, "asymmetry": 0.01, "isotope": "55Mn", "quadrupole_coupling_size_MHz": 38.2, "highest_NQR_line_MHz": 11.5}, "Cl": {"Vzz_1e21_V_per_m2": 18.5, "asymmetry": 0.03, "Vzz_axis": "towards a neighbouring Mn", "isotope": "35Cl", "quadrupole_coupling_size_MHz": 36.5, "highest_NQR_line_MHz": 18.3}, "F": {"Vzz_1e21_V_per_m2": 13.1, "asymmetry": 0.02}}}, "ground_state": {"method": "r²SCAN+U", "program": "dft", "energy_above_hull_meV_per_atom": 21, "magnetic_order": "antiferromagnetic"}, "notes_on_the_results": {"notes": ["Among the atoms of Cl, Vzz lies along 2 different directions.", "By Löwdin's projections, Cl's p orbital along the axis of Vzz holds 1.62 electrons, and the two across it 1.94 each on average. These counts move charge from anions to cations, so they compare only between sites with like neighbours, and to about 0.03 electron. In our tests such counts followed large changes of a gradient, but not always those of about 10%."]}, "run_times": {"this_property": ["r²SCAN+U single point with electric field gradients (18 atoms, 96 k-points, spin-polarised): 63 s on 16 vCPUs (Intel Xeon).", "r²SCAN+U single point (18 atoms, 96 k-points, spin-polarised): 50 s on 16 vCPUs (Intel Xeon).", "Together these used 30 vCPU-minutes."]}}